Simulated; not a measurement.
{"formula": "Sc2Hf2O7", "space_group": "C2/m", "property": "dielectric response", "method": {"name": "r²SCAN perturbation theory, at 0 K", "program": "dft", "known_error": "In our tests against measurements, in r²SCAN, electronic permittivities under 5, in transition metals' compounds, were typically 10% off (4 crystals), and static ones under 20 were 4% off (85, mostly measured at room temperature)."}, "notes": ["The indices and the reflectance, at normal incidence, hold well below the gap and above the vibrations, and the polarisability is by Clausius and Mossotti's relation. A single permittivity is a mean over directions, and the single index and the reflectance follow from the mean electronic permittivity. The principal indices are listed lowest first, and the birefringence is their spread.", "Tensors have x along a and y in the plane of a and b, and a Born tensor is that of the atom at its site's listed position, with a row for each direction of the field. An element's sites are numbered in the structure's order.", "The listed frequencies are harmonic, at Γ and transverse, with each degenerate set given once. Stability away from Γ wasn't calculated.", "The values leave out spin–orbit coupling.", "The remaining notes are on the crystal's structure and ground state.", "The gap in r²SCAN is typically 20 to 30% too narrow, by our tests."], "structure": {"cell": {"a": 6.655, "b": 8.94, "c": 5.448, "beta": 100.46}, "sites": [["Sc", "4g", 0, 0.3106, 0], ["Hf", "4i", 0.2584, 0, 0.3964], ["O", "2c", 0, 0, 0.5], ["O", "4i", 0.443, 0, 0.7411], ["O", "8j", 0.2284, 0.1831, 0.1952]], "relaxed_in": "r²SCAN", "starting_structure": "a calculated one from the Alexandria database"}, "values": {"static_permittivity": 13.7, "electronic_permittivity": 3.74, "ionic_permittivity": 9.99, "refractive_index": 1.93, "principal_refractive_indices": [1.911, 1.914, 1.974], "birefringence": 0.063, "reflectance_below_the_gap": 0.101, "electronic_polarisability_Å3_per_formula_unit": 18.1, "static_permittivity_tensor": [[14.7, 0, -3.1], [0, 11.6, 0], [-3.1, 0, 14.9]], "electronic_permittivity_tensor": [[3.89, 0, -0.01], [0, 3.66, 0], [-0.01, 0, 3.65]], "born_charges_e": [{"site": "Sc", "mean": 3.77, "tensor": [[4.06, 0, 0.14], [0, 3.7, 0], [0.28, 0, 3.55]]}, {"site": "Hf", "mean": 4.53, "tensor": [[5.14, 0, -0.34], [0, 4.12, 0], [-0.51, 0, 4.33]]}, {"site": "O1", "mean": -2.5, "tensor": [[-4.92, 0, 1.21], [0, -1.05, 0], [1.51, 0, -1.53]]}, {"site": "O2", "mean": -2.45, "tensor": [[-2.28, 0, -0.45], [0, -2.0, 0], [-0.38, 0, -3.07]]}, {"site": "O3", "mean": -2.3, "tensor": [[-2.23, 0.43, 0.02], [0.47, -2.65, 1.26], [-0.07, 1.22, -2.03]]}], "infrared_active_frequencies_cm-1": [75, 93, 155, 204, 210, 268, 290, 318, 375, 385, 469, 498, 653, 664, 924], "permittivity_that_each_adds": [0.83, 2.08, 0.07, 0.13, 0.25, 0.02, 2.72, 0.72, 0.5, 0.43, 0.55, 0.96, 0.39, 0.19, 0.16], "other_optical_frequencies_cm-1": [39, 153, 180, 208, 232, 272, 281, 331, 339, 374, 421, 454, 600, 689, 794], "highest_polar_longitudinal_frequency_cm-1": 1001}, "ground_state": {"method": "r²SCAN", "program": "dft", "energy_above_hull_meV_per_atom": 169, "magnetic_order": "none"}, "notes_on_the_results": {"notes": ["Of the 9.99 that the ions add to the mean permittivity, 2.72 comes from the vibration at 290 cm⁻¹ (kinetic energy 60% O and 34% Sc), 2.08 from that at 93 cm⁻¹ (91% O) and 0.96 from that at 498 cm⁻¹ (90% O). The lowest vibration that adds 0.1 or more is at 75 cm⁻¹ (95% O), and adds 0.83. The polar vibrations' mean frequency, weighted by what each adds and taken over inverse squares, is 149 cm⁻¹.", "The lowest optical vibration's kinetic energy is 63% Hf and 35% O, and the highest one's 98% O.", "The structure's symmetry forbids piezoelectricity."]}, "run_times": {"this_property": ["r²SCAN DFPT Γ-point phonons, permittivity and Born charges with their ground state (11 atoms, 64 k-points, further k-points of its own for the field's response): 15 s on 16 vCPUs (AMD EPYC)."]}}